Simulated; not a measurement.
{"formula": "TaV2Sb", "space_group": "Ama2", "property": "relaxed structure and formation energy", "method": {"name": "r²SCAN", "program": "dft", "known_error": "On magnetic metals in our tests, it missed measured formation enthalpies by 0.08 eV per atom and volumes by 2% on average. Its competing phases and elements may have used any of our builds. Put on one zero, their energies agreed within 0.13 meV per atom in nine of ten, but about one magnetic run in fifty ended in another state."}, "notes": ["A learned potential took the relaxation's first steps, and DFT finished it. No distortion of lower symmetry was looked for, except any that an order of spins or orbitals brings, so the crystal may be unstable against one.", "The values with spin–orbit coupling rest on a further run, with no atom moved and the spins started along c. All the others leave it out.", "The hull is built from a list of measured and predicted phases of these elements, in the same method. Most of those were relaxed by a learned potential and then loosely by DFT, which in a few left the potential's cell as it was.", "In our tests the cohesive energies of 22 transition metals missed by 0.4 eV per atom on average, and a compound carries its elements' errors in proportion.", "The states at the Fermi level are averaged over about 0.1 eV.", "A label such as V1 counts that element's sites, in the structure's order.", "The formation energy is relative to bcc Ta, bcc V and rhombohedral Sb.", "Our list of phases has no other structure of this formula, so none was compared."], "caution": "Some of these results are doubtful; see the notes after them.", "structure": {"cell": {"a": 5.017, "b": 7.118, "c": 7.189}, "sites": [["Ta", "4b", 0.25, 0.1227, 0], ["V", "4a", 0, 0, 0.3627], ["V", "4b", 0.25, 0.3694, 0.2542], ["Sb", "4b", 0.25, 0.2354, 0.6214]], "relaxed_in": "r²SCAN", "before_relaxation": {"source": "a calculated one from the Open Quantum Materials Database", "space_group": "Ama2", "cell": {"a": 5.029, "b": 7.163, "c": 7.211}, "sites": [["Ta", "4b", 0.25, 0.1223, 0], ["V", "4a", 0, 0, 0.3616], ["V", "4b", 0.25, 0.3697, 0.2534], ["Sb", "4b", 0.25, 0.234, 0.6209]]}}, "values": {"formation_energy_eV_per_atom": -0.205, "energy_above_hull_meV_per_atom": 35, "cohesive_energy_eV_per_atom": 5.17, "band_gap_eV": 0.0, "states_at_fermi_level_per_eV_per_atom": 0.39, "unenhanced_sommerfeld_coefficient_mJ_per_K2_per_mol_of_atoms": 0.93, "density_g_per_cm3": 10.47, "volume_Å3_per_atom": 16.05, "magnetic_order": "antiferromagnetic", "kind_of_order_is_decided_in_this_method": false, "net_moment_μB_per_formula_unit": 0.0, "formation_energy_with_spin_orbit_eV_per_atom": -0.204, "band_gap_with_spin_orbit_eV": 0.0, "states_at_fermi_level_with_spin_orbit_per_eV_per_atom": 0.38, "dimensions_of_bonding": 3, "is_polar": true, "nearest_neighbours_Å": {"V–V": 2.51, "Ta–V": 2.52, "V–Sb": 2.77}, "neighbours": {"Ta": "8 V (2 at 2.52 to 2.53 and 6 at 3.02 to 3.12 Å), 4 Sb (3 at 2.84 and 1 at 2.89 Å) and 2 Ta at 3.06 Å", "V1": "6 V (2 at 2.51, 2 at 3.02 and 2 at 3.22 Å), 4 Sb (2 at 2.80 and 2 at 2.85 Å) and 4 Ta (2 at 3.02 and 2 at 3.12 Å)", "V2": "4 Ta (1 at 2.52, 1 at 2.53 and 2 at 3.07 Å), 4 Sb (1 at 2.77, 2 at 2.79 and 1 at 2.81 Å) and 6 V (2 at 3.02, 2 at 3.12 and 2 at 3.22 Å)", "Sb": "8 V at 2.77 to 2.85 Å and 4 Ta (3 at 2.84 and 1 at 2.89 Å) [icosahedron]"}, "lowest_mixture_of_other_formulas": [{"formula": "V3Sb", "space_group": "Pm-3n", "share_of_atoms": 0.667, "formation_energy_eV_per_atom": -0.278, "structure_is_from": "the Materials Project"}, {"formula": "Ta3Sb", "space_group": "Pm-3n", "share_of_atoms": 0.333, "formation_energy_eV_per_atom": -0.164, "structure_is_from": "the Materials Project"}], "energy_above_that_mixture_meV_per_atom": 35}, "notes_on_the_results": {"notes": ["The magnetic order is undecided, since the lowest states are too close to rank with confidence. DFT often gives a metal weak moments that the real one lacks, so this one's may not be real."]}, "run_times": {"relaxation_and_ground_state": ["The learned potential PET-OMat, first guess at the structure, which DFT may not use (8 atoms): 9 s on 4 vCPUs (AMD EPYC).", "r²SCAN single point, 7 runs (8 atoms): from 11 s (360 k-points, light settings) to 25 s (700 k-points) on 4 vCPUs (AMD EPYC), summing to 2.1 min.", "r²SCAN single point, 6 runs (spin-polarised): from 27 s (16 atoms, 180 k-points, light settings) to 49 s (16 atoms, 192 k-points, light settings) on 16 vCPUs (AMD EPYC), summing to 3.4 min.", "r²SCAN relaxation, 2 runs (8 atoms, 288 k-points): 8 s (2 steps) and 12 s (6 steps) on 16 vCPUs (AMD EPYC).", "r²SCAN single point with band energies (8 atoms, 700 k-points, bands at 438 k-points, spin-polarised): 46 s on 16 vCPUs (AMD EPYC).", "r²SCAN single point with density of states, 2 runs (8 atoms, 128 k-points, 1,024-point k-mesh for the density of states, spin-polarised): 21 to 27 s each on 16 vCPUs (AMD EPYC).", "r²SCAN+SOC single point with density of states (8 atoms, 128 k-points, 1,024-point k-mesh for the density of states): 48 s on 16 vCPUs (AMD EPYC).", "Together these used 1.8 vCPU-hours."]}}